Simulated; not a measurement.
{"formula": "Al2AsP", "space_group": "P-4m2", "property": "point defect", "of": {"defect": "Ni on Al's site"}, "method": {"name": "HSE06 supercell at one k-point, with the atoms held where r²SCAN left them after a search in PBEsol, and corrected for its size", "program": "VASP 6.6.1, with our DFT code for the band gap and the permittivities, and pydefect 0.10.1 for the correction", "known_error": "Twelve levels of V to Ni in five semiconductors, none an oxide or halide, lay 0.2 eV too near the valence band on average and up to 0.75."}, "notes": ["Charges from +3 to −3 were calculated, in a supercell of 48 atoms whose images lie 10.4 Å apart. There, at one mean-value k-point, away from Γ, VASP relaxed 33 defect structures with PBEsol, and then, with r²SCAN, the best at each charge that the defect held. A relaxation stops, often at its first step in the second functional, once it is predicted to gain under 4 meV more in the first or 8 meV in the second, and that gain is counted. One that runs out of steps may have up to 50 meV left. The size correction (after Kumagai and Oba) uses a static permittivity of 9.8 to 9.9 by axis.", "VASP then ran HSE06 on five of the defect's structures and on the perfect cell, with the atoms held. Those are the states that were stable in r²SCAN or might become so, with any other spin that lay lowest in PBEsol but that neither of the two could hold, and the hybrid hasn't tested any other charge. The valence-band top is the perfect cell's highest level, moved by r²SCAN's step from its k-point to the true top, and the gap of 1.9 eV is HSE06's by our DFT code.", "Where Ni has a partly filled d or f shell, its levels are less sure, since its structures and spins come from semilocal functionals, and a hybrid too can misplace such a shell.", "Only the nearest neighbours are listed, so longer bonds may be left out.", "The remaining notes are on the crystal's structure and ground state.", "The gap in r²SCAN is typically 20 to 30% too narrow, by our tests."], "caution": "Some of these results are doubtful; see the notes after them.", "structure": {"cell": {"a": 3.943, "c": 5.578}, "sites": [["Al", "2g", 0, 0.5, 0.2581], ["As", "1a", 0, 0, 0], ["P", "1c", 0.5, 0.5, 0.5]], "relaxed_in": "r²SCAN", "starting_structure": "a calculated one, made by putting other elements into a structure from the Materials Project or the Crystallography Open Database and relaxing it with the learned potential PET-OMat"}, "values": {"host_band_gap_eV": 1.92, "stable_charges": null, "transition_levels": [{"charges": "+1/0", "above_valence_band_eV": null, "below_conduction_band_eV": null}, {"charges": "0/-1", "above_valence_band_eV": 0.63, "below_conduction_band_eV": 1.29}]}, "ground_state": {"method": "r²SCAN", "program": "our DFT code", "energy_above_hull_meV_per_atom": 7, "magnetic_order": "none"}, "notes_on_the_results": {"notes": ["A carrier is widely spread in the hybrid. In so small a cell its exchange with itself and the size correction then make its level too deep, so that isn't settled.", "As the Fermi level rises through the gap, the defect's charge seems to go from +1 to 0, then −1. (+1/0) isn't settled, and came out 0.03 eV above the valence-band top and 1.89 eV below the conduction-band bottom. (0/−1) lies 0.63 eV above the valence-band top and 1.29 eV below the conduction-band bottom.", "Counting from the valence-band top, the study from r²SCAN's energies, in the same gap, has (+1/0) at 0.25 eV; (0/−1) at 0.94 eV.", "At a charge of −1, with two unpaired electrons and 85% of the atoms' spin on one Ni, it has 2 P at 2.27 Å and 2 As at 2.41 Å, where Al had 2 P at 2.39 Å and 2 As at 2.44 Å. At a charge of 0, with three unpaired electrons and 67% of the atoms' spin on one Ni, it has 2 P at 2.28 Å and 2 As at 2.38 Å, where Al had 2 P at 2.39 Å and 2 As at 2.44 Å. At a charge of +1, with two unpaired electrons and 76% of the atoms' spin on one Ni, it has 2 P at 2.26 Å and 2 As at 2.36 Å, where Al had 2 P at 2.39 Å and 2 As at 2.44 Å.", "At a charge of +1 a carrier has a wide orbital, which in so small a cell gains up to 0.13 eV too much by exchange with itself, so it may be bound that much less.", "Another form of this crystal is 3 meV per atom lower, so this one may be unstable to a distortion that this supercell can't hold."]}, "run_times": {"this_property": ["Our DFT code, r²SCAN single point (4 atoms, 96 k-points): 5 s on 4 vCPUs (AMD EPYC).", "Our DFT code, HSE06 single point (4 atoms, 108 k-points): 10 s on 16 vCPUs (AMD EPYC).", "Our DFT code, r²SCAN single point with band energies (4 atoms, 216 k-points, bands at 4 k-points): 6 s on 4 vCPUs (AMD EPYC).", "Our DFT code, r²SCAN DFPT Γ-point phonons, permittivity and Born charges with their ground state (4 atoms, 245 k-points, 700-point k-mesh for the density and further k-points of its own for the field's response): 57 s on 4 vCPUs (AMD EPYC).", "pydefect, finite-size charge corrections, 39 runs: 2 to 3 s each on 4 vCPUs, summing to 88 s.", "Its runs, timed or not, include those on the perfect crystal, and the semilocal search for the defect's structures."]}}